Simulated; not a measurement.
{"material": "AlN with Y on 25% of the cation sites, with the dopants filling whole columns along c, stress-free", "series": ["AlN with 12 Y on cation sites, in a cell of 48 formula units, stress-free: the dopants' arrangement changes", "AlN with 12 X on cation sites, in a cell of 48 formula units, with the dopants filling whole columns along c, stress-free: the element X changes", "AlN with n Y on cation sites, in a cell of 48 formula units, with the dopants filling whole columns along c, stress-free: the number n changes"], "method": "Plane-wave PAW DFT in our DFT code, with static nuclei, in a neutral periodic cell of 48 formula units, Al36Y12N48. Structures were searched with the learned potential PET-MAD, which also proposed the steps, and relaxed on r²SCAN+rVV10's forces at the k-point (¼, ¼, ¼). Values in r²SCAN, PBEsol and LDA are each relaxed again in that functional, on its own lattice, and HSE06's are single points on the r²SCAN+rVV10 structures. Energies, gaps and charges are taken on four k-points that include Γ, after a search for lower electronic states, which also tries spin in the main method, and in the others if the gap is narrow. A gap is between the last filled and the first empty level there, a defect's included. The smooth cutoff is centred at 570 eV, or 510 eV in HSE06. The cell's size and c/a are free, and it keeps its hexagonal or cubic shape. Coordinations are Hoppe's effective ones, with their weighted bond lengths. The layered structure is the wurtzite's own cell, relaxed with each column's mean buckling held at zero, so it needn't be a minimum. Rock salt and zinc blende have a quasi-random arrangement of their own. Two cells' levels are lined up by the mean electrostatic potential at their N atoms. There is no vibrational, surface or interface energy.", "known_errors": ["The checks against measurements give mean differences, for r²SCAN+rVV10 unless another method is named. Our marks were set beforehand. A value's is in brackets, and changes between compositions or stresses have to be within 50% of their size, with 80% going the right way.", "The lattice constant a, against AlScN and GaScN films: 0.8% off on 13 values (mark 1%); the changes are 31% off; 9 of 9 go the right way. This met our marks.", "The ratio c/a, against AlScN, AlBN, GaScN and ZnMgO films: 0.9% off on 20 values (mark 1.5%); the changes are 33% off; 12 of 12 go the right way. This met our marks.", "The HSE06 gap, against AlScN, AlBN, AlYN and ZnMgO films: 12% off on 13 values (mark 10%); the changes are 39% off; 7 of 8 go the right way. This missed our marks.", "The dopant's share past which rock salt is lower than wurtzite, against where it first appears in films: 33% off on 4 values (mark 25%). This missed our marks. It's 49% against 35 to 40% in AlScN, 37% against 58% in ZnMgO, and 19% against 30% in AlCrN.", "Other dopants weren't checked, nor the effects of vacancies or strain.", "VASP's r²SCAN+rVV10 differs by 1% on 7 energies (of 339 meV per formula unit on average).", "In undoped crystals, on 33 energies (of 350 meV per formula unit on average), the differences from the RPA are 3% for r²SCAN+rVV10, 5% for r²SCAN, 9% for PBEsol, 6% for LDA and 4% for HSE06.", "A doped cell's stress-free phases are searched twice, the second time harder. So a lower form may remain.", "Another quasi-random arrangement of the dopants changed 36 energies between phases by 5% on average, and 27 meV per formula unit at most."], "energy_over_the_wurtzite_phase_meV_per_formula_unit": {"layered hexagonal (held flat)": {"r²SCAN+rVV10": 309.9, "r²SCAN": 316.9, "PBEsol": 256.2, "LDA": 263.4, "HSE06": 298.3, "methods_agree_on_the_sign": "yes"}, "rock salt": {"r²SCAN+rVV10": 379.2, "r²SCAN": 415.2, "PBEsol": 285.4, "LDA": 280.7, "HSE06": 379.9, "methods_agree_on_the_sign": "yes"}, "zinc blende": {"r²SCAN+rVV10": 151.7, "r²SCAN": 150.7, "PBEsol": 140.1, "LDA": 144.2, "HSE06": 155.3, "methods_agree_on_the_sign": "yes"}}, "lowest_of_these": {"r²SCAN+rVV10": "wurtzite", "r²SCAN": "wurtzite", "PBEsol": "wurtzite", "LDA": "wurtzite", "HSE06": "wurtzite"}, "changes": {"from": "AlN with Y on 25% of the cation sites, stress-free", "the wurtzite phase's own energy, in meV per formula unit": {"r²SCAN+rVV10": -34.1, "r²SCAN": -33.7, "PBEsol": -29.9, "LDA": -31.4, "HSE06": -33.0, "methods_agree_on_the_sign": "yes"}, "the layered hexagonal (held flat) phase's energy over the wurtzite phase's, in meV per formula unit": {"r²SCAN+rVV10": 75.7, "r²SCAN": 75.0, "PBEsol": 67.5, "LDA": 72.7, "HSE06": 71.8, "methods_agree_on_the_sign": "yes"}, "the rock salt phase's energy over the wurtzite phase's, in meV per formula unit": {"r²SCAN+rVV10": 34.2, "r²SCAN": 33.7, "PBEsol": 29.9, "LDA": 31.4, "HSE06": 33.0, "methods_agree_on_the_sign": "yes"}, "the zinc blende phase's energy over the wurtzite phase's, in meV per formula unit": {"r²SCAN+rVV10": 34.1, "r²SCAN": 33.7, "PBEsol": 29.9, "LDA": 31.4, "HSE06": 32.9, "methods_agree_on_the_sign": "yes"}, "the wurtzite phase's gap, in eV": {"r²SCAN+rVV10": 0.1, "r²SCAN": 0.09, "PBEsol": 0.05, "LDA": 0.13, "HSE06": 0.1, "methods_agree_on_the_sign": "yes"}, "the wurtzite phase's last filled and first empty levels, in eV": {"HSE06": [-0.05, 0.06]}}, "phases": {"wurtzite": {"search": "PET-MAD relaxed 51 starts, of which 51 kept this phase, and r²SCAN+rVV10 refined 2.", "r²SCAN+rVV10": {"a_A": 3.283, "c_A": 5.108, "c_over_a": 1.556, "mean_u": 0.3903, "least_and_most_buckling_of_a_column_A": [0.18, 0.74], "volume_per_cation_site_A3": 23.84, "by_element": {"Al": {"coordination": 3.9, "bond_A": 1.91, "bader_charge_e": 2.48}, "Y": {"coordination": 4.1, "bond_A": 2.238, "bader_charge_e": 1.98}, "N": {"coordination": 3.5, "bond_A": 1.939, "bader_charge_e": -2.36}}}, "r²SCAN": {"a_A": 3.288, "c_A": 5.118}, "PBEsol": {"a_A": 3.288, "c_A": 5.102}, "LDA": {"a_A": 3.262, "c_A": 5.059}, "gap_eV": {"r²SCAN+rVV10": 3.46, "r²SCAN": 3.49, "PBEsol": 2.94, "LDA": 3.0, "HSE06": 4.24}}, "layered hexagonal (held flat)": {"r²SCAN+rVV10": {"a_A": 3.436, "c_A": 4.541, "c_over_a": 1.322, "mean_u": 0.5, "least_and_most_buckling_of_a_column_A": [0.0, 0.0], "volume_per_cation_site_A3": 23.21, "by_element": {"Al": {"coordination": 3.8, "bond_A": 1.951, "bader_charge_e": 2.49}, "Y": {"coordination": 4.9, "bond_A": 2.228, "bader_charge_e": 1.97}, "N": {"coordination": 3.8, "bond_A": 1.999, "bader_charge_e": -2.36}}}, "r²SCAN": {"a_A": 3.44, "c_A": 4.552}, "PBEsol": {"a_A": 3.443, "c_A": 4.524}, "LDA": {"a_A": 3.416, "c_A": 4.486}, "gap_eV": {"r²SCAN+rVV10": 1.77, "r²SCAN": 1.8, "PBEsol": 1.37, "LDA": 1.31, "HSE06": 2.46}, "last_filled_and_first_empty_levels'_shifts_from_the_wurtzite_phase_eV": {"HSE06": [1.18, -0.6]}}, "rock salt": {"search": "PET-MAD relaxed 67 starts, of which 67 kept this phase, and r²SCAN+rVV10 refined 8.", "r²SCAN+rVV10": {"a_A": 4.334, "volume_per_cation_site_A3": 20.35, "by_element": {"Al": {"coordination": 5.1, "bond_A": 2.034, "bader_charge_e": 2.5}, "Y": {"coordination": 5.7, "bond_A": 2.303, "bader_charge_e": 1.98}, "N": {"coordination": 4.8, "bond_A": 2.072, "bader_charge_e": -2.37}}}, "r²SCAN": {"a_A": 4.348}, "PBEsol": {"a_A": 4.321}, "LDA": {"a_A": 4.287}, "gap_eV": {"r²SCAN+rVV10": 2.48, "r²SCAN": 2.55, "PBEsol": 1.94, "LDA": 1.9, "HSE06": 3.19}, "last_filled_and_first_empty_levels'_shifts_from_the_wurtzite_phase_eV": {"HSE06": [0.64, -0.41]}}, "zinc blende": {"search": "PET-MAD relaxed 51 starts, of which 51 kept this phase, and r²SCAN+rVV10 refined 2.", "r²SCAN+rVV10": {"a_A": 4.58, "volume_per_cation_site_A3": 24.02, "by_element": {"Al": {"coordination": 4.0, "bond_A": 1.917, "bader_charge_e": 2.48}, "Y": {"coordination": 4.0, "bond_A": 2.212, "bader_charge_e": 1.94}, "N": {"coordination": 3.5, "bond_A": 1.945, "bader_charge_e": -2.34}}}, "r²SCAN": {"a_A": 4.588}, "PBEsol": {"a_A": 4.584}, "LDA": {"a_A": 4.547}, "gap_eV": {"r²SCAN+rVV10": 3.14, "r²SCAN": 3.18, "PBEsol": 2.68, "LDA": 2.68, "HSE06": 3.88}, "last_filled_and_first_empty_levels'_shifts_from_the_wurtzite_phase_eV": {"HSE06": [-0.05, -0.42]}}}, "r²SCAN+rVV10_structure_of_the_wurtzite_phase": {"cell_A": [[9.849, 0.0, 0.0], [0.0, 11.373, 0.0], [0.0, 0.0, 10.217]], "fractional_positions": {"Al": "0.9888 0.0003 0.9985; 0.1501 0.2516 0.9944; 0.9954 0.1599 0.2470; 0.1645 0.4116 0.2498; 0.9888 0.0003 0.4985; 0.1501 0.2516 0.4944; 0.9954 0.1599 0.7470; 0.1645 0.4116 0.7498; 0.9997 0.5070 0.0016; 0.1490 0.7596 0.0012; 0.0040 0.6789 0.2463; 0.1498 0.9243 0.2523; 0.9997 0.5070 0.5016; 0.1490 0.7596 0.5012; 0.0040 0.6789 0.7463; 0.1498 0.9243 0.7523; 0.5072 0.2376 0.0031; 0.3234 0.1683 0.2502; 0.5072 0.2376 0.5031; 0.3234 0.1683 0.7502; 0.5030 0.7607 0.0056; 0.5030 0.9285 0.2518; 0.5030 0.7607 0.5056; 0.5030 0.9285 0.7518; 0.6741 0.9952 0.9983; 0.8293 0.2407 0.0026; 0.6692 0.1460 0.2468; 0.6741 0.9952 0.4983; 0.8293 0.2407 0.5026; 0.6692 0.1460 0.7468; 0.6795 0.4991 0.0168; 0.8397 0.7562 0.0028; 0.8403 0.9218 0.2476; 0.6795 0.4991 0.5168; 0.8397 0.7562 0.5028; 0.8403 0.9218 0.7476", "Y": "0.3289 0.0028 0.9928; 0.5194 0.3894 0.2523; 0.3289 0.0028 0.4928; 0.5194 0.3894 0.7523; 0.3272 0.4889 0.9951; 0.3203 0.6781 0.2423; 0.3272 0.4889 0.4951; 0.3203 0.6781 0.7423; 0.8631 0.4093 0.2502; 0.8631 0.4093 0.7502; 0.6711 0.6841 0.2506; 0.6711 0.6841 0.7506", "N": "0.9965 0.0056 0.1863; 0.1548 0.2490 0.1848; 0.9937 0.1623 0.4365; 0.1303 0.4059 0.4294; 0.9965 0.0056 0.6863; 0.1548 0.2490 0.6848; 0.9937 0.1623 0.9365; 0.1303 0.4059 0.9294; 0.0369 0.5233 0.1805; 0.1424 0.7744 0.1834; 0.9949 0.6674 0.4348; 0.1365 0.9135 0.4358; 0.0369 0.5233 0.6805; 0.1424 0.7744 0.6834; 0.9949 0.6674 0.9348; 0.1365 0.9135 0.9358; 0.3218 0.0025 0.2253; 0.4987 0.2040 0.1816; 0.3279 0.1987 0.4336; 0.5295 0.4015 0.4789; 0.3218 0.0025 0.7253; 0.4987 0.2040 0.6816; 0.3279 0.1987 0.9336; 0.5295 0.4015 0.9789; 0.3304 0.4814 0.2232; 0.4929 0.7809 0.1835; 0.3268 0.6882 0.4695; 0.5223 0.9136 0.4342; 0.3304 0.4814 0.7232; 0.4929 0.7809 0.6835; 0.3268 0.6882 0.9695; 0.5223 0.9136 0.9342; 0.6730 0.9908 0.1870; 0.8274 0.2229 0.1865; 0.6681 0.1584 0.4358; 0.8395 0.4127 0.4765; 0.6730 0.9908 0.6869; 0.8274 0.2229 0.6865; 0.6681 0.1584 0.9358; 0.8395 0.4127 0.9765; 0.6844 0.5026 0.1993; 0.8578 0.7677 0.1845; 0.6687 0.6682 0.4766; 0.8326 0.9167 0.4367; 0.6844 0.5026 0.6993; 0.8578 0.7677 0.6845; 0.6687 0.6682 0.9766; 0.8326 0.9167 0.9367"}}, "run_times": ["one phase's search with PET-MAD, and its r²SCAN+rVV10 relaxations in our DFT code, 2 runs (96 atoms): 135 to 181 s each on 8 vCPUs (AMD EPYC).", "one phase's search with PET-MAD, and its r²SCAN+rVV10 relaxations in our DFT code, 4 runs (96 atoms): 186 to 508 s each on 4 vCPUs (AMD EPYC).", "one route's r²SCAN+rVV10 relaxations and elastic bands in our DFT code, with starts and steps from PET-MAD (96 atoms): 858 s on 8 vCPUs (Intel Xeon).", "r²SCAN+rVV10 single points in our DFT code, with a search for lower electronic states and Bader charges (96 atoms): 550 s on 8 vCPUs (AMD EPYC).", "the phases, bands and saddle relaxed again in r²SCAN, in our DFT code, with steps from PET-MAD (96 atoms): 626 s on 8 vCPUs (Intel Xeon).", "r²SCAN single points in our DFT code, with a search for lower electronic states (96 atoms): 429 s on 8 vCPUs (Intel Xeon).", "the phases, bands and saddle relaxed again in PBEsol, in our DFT code, with steps from PET-MAD (96 atoms): 965 s on 8 vCPUs (Intel Xeon).", "PBEsol single points in our DFT code, with a search for lower electronic states (96 atoms): 85 s on 8 vCPUs (Intel Xeon).", "the phases, bands and saddle relaxed again in LDA, in our DFT code, with steps from PET-MAD (96 atoms): 864 s on 8 vCPUs (Intel Xeon).", "LDA single points in our DFT code, with a search for lower electronic states (96 atoms): 69 s on 8 vCPUs (AMD EPYC).", "HSE06 single points in our DFT code, with a search for lower electronic states (96 atoms): 33 s on one H100."]}